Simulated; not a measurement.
{"formula": "C9H7CrNO3", "space_group": "P-1", "property": "electric field gradients and quadrupole couplings", "method": {"name": "r²SCAN+rVV10", "program": "dft", "known_error": "In our tests on 74 crystals, 83 quadrupole couplings of various elements lay typically 10% from the measured ones, and within 25% four times in five, though small ones can be far off."}, "notes": ["The gradients are for atoms at rest. Vzz is the tensor's principal value of largest size. A coupling is the size of eQVzz/h, for the isotope's tabulated quadrupole moment Q (Stone, IAEA, INDC(NDS)-0833, 2021). A site's number counts its element's sites in the structure's order.", "Our tests had no ²H, and no ¹⁴N in a molecule. Where water or a CH₃, NH₃ or NH₄ group turns, a measured coupling is an average, and can be far smaller.", "The remaining notes are on the crystal's structure and ground state.", "In a crystal of molecules, the gap in r²SCAN+rVV10 was typically 35 to 45% narrower than by G₀W₀ in our tests."], "structure": {"cell": {"a": 6.914, "b": 7.149, "c": 9.278, "alpha": 82.63, "beta": 84.5, "gamma": 70.52}, "sites": [["N", "2i", 0.0516, 0.2595, 0.2802], ["H", "2i", 0.0273, 0.3428, 0.1832], ["H", "2i", 0.0563, 0.3287, 0.3673], ["H", "2i", 0.1276, 0.0499, 0.0522], ["H", "2i", 0.2131, 0.0124, 0.5101], ["H", "2i", 0.2492, 0.6811, 0.0651], ["H", "2i", 0.3343, 0.6463, 0.5228], ["H", "2i", 0.3448, 0.474, 0.3008], ["Cr", "2i", 0.4803, 0.8324, 0.2489], ["C", "2i", 0.1388, 0.0604, 0.2837], ["C", "2i", 0.1655, 0.9617, 0.1557], ["C", "2i", 0.2146, 0.9413, 0.4139], ["C", "2i", 0.2337, 0.7524, 0.1636], ["C", "2i", 0.2838, 0.7318, 0.4203], ["C", "2i", 0.2886, 0.6348, 0.2967], ["C", "2i", 0.3071, 0.2764, 0.6374], ["C", "2i", 0.344, 0.2926, 0.8918], ["C", "2i", 0.4369, 0.949, 0.7919], ["O", "2i", 0.1633, 0.3489, 0.5678], ["O", "2i", 0.2224, 0.3818, 0.9756], ["O", "2i", 0.3807, 0.8113, 0.8142]], "relaxed_in": "r²SCAN+rVV10", "starting_structure": "a measured one from the Crystallography Open Database"}, "values": {"sites": {"N": {"Vzz_1e21_V_per_m2": -8.55, "asymmetry": 0.26, "Vzz_axis": "at 83° to the line to its nearest atom, an H", "isotope": "14N", "quadrupole_coupling_size_MHz": 4.22, "highest_NQR_line_MHz": 3.44}, "H1": {"Vzz_1e21_V_per_m2": 3.66, "asymmetry": 0.19, "isotope": "2H", "quadrupole_coupling_size_MHz": 0.253, "highest_NQR_line_MHz": 0.201}, "H2": {"Vzz_1e21_V_per_m2": 3.56, "asymmetry": 0.18, "isotope": "2H", "quadrupole_coupling_size_MHz": 0.246, "highest_NQR_line_MHz": 0.195}, "H3": {"Vzz_1e21_V_per_m2": 2.89, "asymmetry": 0.08, "isotope": "2H", "quadrupole_coupling_size_MHz": 0.2, "highest_NQR_line_MHz": 0.154}, "H4": {"Vzz_1e21_V_per_m2": 2.91, "asymmetry": 0.08, "isotope": "2H", "quadrupole_coupling_size_MHz": 0.201, "highest_NQR_line_MHz": 0.155}, "H5": {"Vzz_1e21_V_per_m2": 2.81, "asymmetry": 0.05, "isotope": "2H", "quadrupole_coupling_size_MHz": 0.194, "highest_NQR_line_MHz": 0.148}, "H6": {"Vzz_1e21_V_per_m2": 2.85, "asymmetry": 0.05, "isotope": "2H", "quadrupole_coupling_size_MHz": 0.197, "highest_NQR_line_MHz": 0.15}, "H7": {"Vzz_1e21_V_per_m2": 2.9, "asymmetry": 0.07, "isotope": "2H", "quadrupole_coupling_size_MHz": 0.2, "highest_NQR_line_MHz": 0.154}, "Cr": {"Vzz_1e21_V_per_m2": 3.66, "asymmetry": 0.16, "isotope": "53Cr", "quadrupole_coupling_size_MHz": 13.3, "highest_NQR_line_MHz": 6.66}, "C1": {"Vzz_1e21_V_per_m2": 3.44, "asymmetry": 0.64}, "C2": {"Vzz_1e21_V_per_m2": 1.71, "asymmetry": 0.36}, "C3": {"Vzz_1e21_V_per_m2": 1.74, "asymmetry": 0.42}, "C4": {"Vzz_1e21_V_per_m2": 3.43, "asymmetry": 0.2}, "C5": {"Vzz_1e21_V_per_m2": 3.22, "asymmetry": 0.12}, "C6": {"Vzz_1e21_V_per_m2": 2.35, "asymmetry": 0.17}, "C7": {"Vzz_1e21_V_per_m2": -5.96, "asymmetry": 0.07}, "C8": {"Vzz_1e21_V_per_m2": -6.12, "asymmetry": 0.1}, "C9": {"Vzz_1e21_V_per_m2": -6.31, "asymmetry": 0.06}, "O1": {"Vzz_1e21_V_per_m2": 1.52, "asymmetry": 0.73, "isotope": "17O", "quadrupole_coupling_size_MHz": 0.939, "highest_NQR_line_MHz": 0.26}, "O2": {"Vzz_1e21_V_per_m2": -1.46, "asymmetry": 0.69, "isotope": "17O", "quadrupole_coupling_size_MHz": 0.905, "highest_NQR_line_MHz": 0.252}, "O3": {"Vzz_1e21_V_per_m2": -0.8, "asymmetry": 0.42, "isotope": "17O", "quadrupole_coupling_size_MHz": 0.498, "highest_NQR_line_MHz": 0.145}}}, "ground_state": {"method": "r²SCAN+rVV10", "program": "dft", "energy_above_hull_meV_per_atom": 322, "magnetic_order": "none"}, "notes_on_the_results": {"notes": ["By Löwdin's projections, N's p orbital along the axis of Vzz holds 1.69 electrons, and the two across it 1.28 each on average. These counts move charge from anions to cations, so they compare only between sites with like neighbours, and to about 0.03 electron. In our tests such counts followed large changes of a gradient, but not always those of about 10%.", "The remaining notes are on the crystal's structure and ground state.", "Its volume ends 6% smaller than in the measured structure from which it began. The calculation leaves out thermal and zero-point expansion."]}, "run_times": {"this_property": ["r²SCAN+rVV10 single point with electric field gradients (42 atoms, 100 k-points): 29 s on 16 vCPUs (AMD EPYC).", "r²SCAN+rVV10 single point (42 atoms, 100 k-points): 33 s on 16 vCPUs (AMD EPYC).", "Together these used 17 vCPU-minutes."]}}